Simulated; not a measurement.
{"material": "amorphous Al₇₇B₁₅Na₈ oxide", "family": "silicate glasses and oxynitrides", "design": {"base": "Al", "second": "B", "second_percent": 15, "third": "Na", "third_percent": 8, "fourth": null, "fourth_percent": 0, "nitrogen": 0}, "nominal_atomic_percent": {"Al": 31.82, "B": 6.2, "Na": 3.31, "O": 58.68}, "method": "The learned potential PET-MAD-S 1.6 cooled 6 melts of about 98 atoms (starting temperature 3100 to 3600 K) at 85 to 99 K/ps, with its pressure corrected to DFT's, to 45% of their starting temperature, and then to 300 K in a few ps. r²SCAN+rVV10 then relaxed each glass's atoms and volume at 0 K. Springs kept the hot anions from pairing. So fast a quench leaves more disorder than a real glass has, and the composition may really crystallise or unmix. VASP then calculated the cells in r²SCAN+rVV10 at one k-point, without spin. A cell counts as relaxed if no force is over 0.15 eV/Å. A learned potential proposes how the ions follow a strain or a field, and directions in which it slides are pinned. That can leave one cell's modulus a fifth too high. The moduli are Voigt's averages, an upper bound. Neighbours are counted within 1.32 times the cation's usual distance to its three nearest anions, and their means are over the cations. The mean bond length averages each kind of bond's median. The formation energy is from the elements' crystals and molecules, whose runs had their own cutoff and k-meshes, with no correction. The electrons' responses are plain r²SCAN's. The spectrum is of independent electrons on a finer mesh, with the empty bands raised by HSE06's shift. Tauc's line is fitted where α is 30,000 to 200,000 per cm, and no gap is given where it ends well below the cells' lowest transitions. The index is at 633 nm, from ε∞ in a finite field, with that spectrum's dispersion.", "check_against_measurements": {"summary": "Against measurements on dense films and bulk glasses of oxides and oxynitrides, this method's mean error, and its root-mean-square error in a change, were: density 1% low and 5% (45 cases); Young's modulus 18% low and 21% (29 cases); index 1% high and 3% (34 cases); dielectric constant κ 3% low and 37% (76 cases); Tauc gap 13% low and 23% (31 cases, and 1 with no value). Over amorphous materials of all sorts, they were 1% high and 2% for 50 bond lengths, and 1% high and 13% for 53 coordination numbers. No formation energy or thermal conductivity was compared.", "properties": {"density": {"bar": "met", "least_change_taken_as_resolved": "12%"}, "Young's modulus": {"bar": "missed, with an error in a change of 21% (23% among films), against a bar of 11% and 64% for predicting no change", "least_change_taken_as_resolved": "26%"}, "refractive index": {"bar": "missed, with an error in a change of 4.1% among films, against a bar of 3.5% and 19% for predicting no change", "least_change_taken_as_resolved": "7%"}, "dielectric constant κ": {"bar": "missed, with an error in a change of 37% (45% among films), against a bar of 15% and 90% for predicting no change", "least_change_taken_as_resolved": "57%"}, "Tauc gap": {"bar": "missed, with an error in a change of 23%, against a bar of 9% and 39% for predicting no change", "least_change_taken_as_resolved": "26%"}, "mean bond length": {"bar": "missed, with an error in a change of 2.7% among films, against a bar of 2% and 22% for predicting no change", "least_change_taken_as_resolved": "4%"}, "mean coordination number": {"bar": "missed, with an error in a change of 13% (15% among films), against a bar of 10% and 69% for predicting no change", "least_change_taken_as_resolved": "17%"}}}, "density_g_per_cm3": {"mean": 2.911, "standard_error": 0.04, "cells": 6}, "youngs_modulus_gpa": {"mean": 125.302, "standard_error": 5.914, "cells": 6}, "refractive_index": {"mean": 1.626, "standard_error": 0.009, "cells": 4}, "static_dielectric_constant": {"mean": 7.181, "standard_error": 0.158, "cells": 4}, "tauc_gap_ev": {"mean": 5.756, "standard_error": 0.084, "cells": 4}, "mean_coordination": {"mean": 4.517, "standard_error": 0.044, "cells": 6}, "mean_bond_length_angstrom": {"mean": 1.835, "standard_error": 0.01, "cells": 6}, "formation_energy_ev_per_atom": {"mean": -3.06, "standard_error": 0.007, "cells": 6}, "reuss_lower_bound_on_youngs_modulus_gpa": 114.898, "neighbours": {"Al": {"O": {"number": 4.594, "median_distance_angstrom": 1.806}}, "B": {"O": {"number": 3.139, "median_distance_angstrom": 1.379}}, "Na": {"O": {"number": 6.368, "median_distance_angstrom": 2.473}}, "O": {"Al": {"number": 2.497, "median_distance_angstrom": 1.806}, "B": {"number": 0.328, "median_distance_angstrom": 1.379}, "Na": {"number": 0.352, "median_distance_angstrom": 2.473}}}, "spectrum": {"note": "Near and below the gap it includes the defect states that so fast a quench leaves.", "photon_energy_ev": [4.8, 5.3, 5.8, 6.3, 6.8, 7.3, 7.8, 8.3, 8.8], "epsilon_2": [0.0, 0.006, 0.018, 0.076, 0.184, 0.349, 0.571, 0.755, 0.977]}, "notes_on_the_results": {"remarks": ["HSE06's highest filled and lowest empty levels at Γ, which may be a defect's, lie 5.15, 5.66, 5.07, 5.38 eV apart in the cells. It puts the six levels on each side of the gap 1.15 eV further apart, on average, than r²SCAN does.", "Tauc's line is fitted to the cells' mean r²SCAN spectrum of independent electrons, raised by that much, where α is 30,000 to 200,000 cm⁻¹. α first reaches 10,000 cm⁻¹ at 6.15 eV and 100,000 cm⁻¹ at 7.70 eV.", "The cells' own indices are 1.641, 1.642, 1.607, 1.613, and those cells' mean density is 2.895 g/cm³."]}, "run_times": ["melt and quench on the learned potential PET-MAD-S 1.6 (with VASP's single points, to correct its pressure), 6 runs (97 to 101 atoms): 4,922 to 10,491 s each on 4 vCPUs (AMD EPYC).", "r²SCAN+rVV10 relaxation in VASP, 6 runs (97 to 101 atoms): 291 to 474 s each on 16 vCPUs (AMD EPYC).", "r²SCAN response to a field in VASP, 4 runs (97 to 101 atoms): 482 to 1,374 s each on 16 vCPUs (AMD EPYC, Intel Xeon).", "r²SCAN+rVV10 force constants in VASP, 4 runs (97 to 101 atoms): 726 to 848 s each on 16 vCPUs (AMD EPYC, Intel Xeon).", "r²SCAN+rVV10 elastic constants in VASP, 6 runs (97 to 101 atoms): 511 to 1,483 s each on 16 vCPUs (AMD EPYC, Intel Xeon).", "HSE06 levels in VASP, 4 runs (97 to 101 atoms): 45 to 123 s each on 16 vCPUs (AMD EPYC, Intel Xeon).", "r²SCAN optical spectrum in VASP, 4 runs (97 to 101 atoms): 295 to 608 s each on 16 vCPUs (AMD EPYC, Intel Xeon)."]}